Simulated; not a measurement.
{"formula": "CsRb2V3F12", "space_group": "P-1", "property": "electric field gradients and quadrupole couplings", "method": {"name": "r²SCAN+U (U = 1 eV on V)", "program": "dft", "known_error": "In our tests on 74 crystals, none a known magnet or with a U, 83 quadrupole couplings lay typically 10% from the measured ones, but small ones can be far off, and in four salts with nearly degenerate d orbitals Fe's Mössbauer splittings were mostly 1.6 to 3 times too large."}, "notes": ["The gradients are for atoms at rest. Vzz is the tensor's principal value of largest size. A coupling is the size of eQVzz/h, for the isotope's tabulated quadrupole moment Q (Stone, IAEA, INDC(NDS)-0833, 2021). A site's number counts its element's sites in the structure's order.", "The gradients are those of the magnetic state, whose order, uneven filling of the orbitals or slight distortion can give a site a gradient or an asymmetry that the structure's symmetry forbids. Where it makes a site's atoms differ, the largest is given. An NQR line leaves out the hyperfine field of that order, which would split it.", "The remaining notes are on the crystal's structure and ground state.", "The crystal's structure is within 0.1 Å of space group C2/m.", "In our tests on five chlorides and bromides, the gap in r²SCAN with a U was up to 1.5 eV too narrow. We have tested no fluoride, whose gap may be several eV too narrow.", "r²SCAN+U can choose the wrong magnetic order, or give one to a crystal that really has none.", "With a U, an order of the d orbitals can distort a crystal far more than it really does."], "caution": "Some of these results are doubtful; see the notes after them.", "structure": {"cell": {"a": 7.417, "b": 7.492, "c": 7.499, "alpha": 60.11, "beta": 63.69, "gamma": 63.88}, "sites": [["Cs", "1a", 0, 0, 0], ["Rb", "2i", 0.1279, 0.6564, 0.6512], ["V", "1d", 0.5, 0, 0], ["V", "1e", 0.5, 0.5, 0], ["V", "1f", 0.5, 0, 0.5], ["F", "2i", 0.2109, 0.0588, 0.5475], ["F", "2i", 0.2116, 0.5473, 0.0566], ["F", "2i", 0.2211, 0.1212, 0.1281], ["F", "2i", 0.432, 0.1035, 0.7338], ["F", "2i", 0.432, 0.7235, 0.1023], ["F", "2i", 0.4942, 0.2929, 0.3028]], "relaxed_in": "r²SCAN+U (U = 1 eV on V)", "starting_structure": "a calculated one from the Alexandria database"}, "values": {"sites": {"Cs": {"Vzz_1e21_V_per_m2": -7.71, "asymmetry": 0.59, "isotope": "133Cs", "quadrupole_coupling_size_MHz": 0.64, "highest_NQR_line_MHz": 0.132}, "Rb": {"Vzz_1e21_V_per_m2": -2.63, "asymmetry": 0.29, "isotope": "87Rb", "quadrupole_coupling_size_MHz": 8.48, "highest_NQR_line_MHz": 4.3}, "V1": {"Vzz_1e21_V_per_m2": 8.25, "asymmetry": 0.48, "Vzz_axis": "towards a neighbouring F", "isotope": "51V", "quadrupole_coupling_size_MHz": 10.4, "highest_NQR_line_MHz": 2.17}, "V2": {"Vzz_1e21_V_per_m2": 7.99, "asymmetry": 0.88, "Vzz_axis": "towards a neighbouring F", "isotope": "51V", "quadrupole_coupling_size_MHz": 10.0, "highest_NQR_line_MHz": 1.97}, "V3": {"Vzz_1e21_V_per_m2": 6.52, "asymmetry": 0.87, "Vzz_axis": "towards a neighbouring F", "isotope": "51V", "quadrupole_coupling_size_MHz": 8.2, "highest_NQR_line_MHz": 1.61}, "F1": {"Vzz_1e21_V_per_m2": 5.98, "asymmetry": 0.82}, "F2": {"Vzz_1e21_V_per_m2": 5.86, "asymmetry": 0.64}, "F3": {"Vzz_1e21_V_per_m2": 5.73, "asymmetry": 0.87}, "F4": {"Vzz_1e21_V_per_m2": 8.6, "asymmetry": 0.3}, "F5": {"Vzz_1e21_V_per_m2": 8.55, "asymmetry": 0.22}, "F6": {"Vzz_1e21_V_per_m2": 8.64, "asymmetry": 0.14}}}, "ground_state": {"method": "r²SCAN+U", "program": "dft", "energy_above_hull_meV_per_atom": 26, "magnetic_order": "ferromagnetic", "kind_of_order_is_decided_in_this_method": false}, "notes_on_the_results": {"notes": ["By Löwdin's projections, V1's d orbitals hold 3.09 electrons, and dxy + dx²−y² − (dxz + dyz)/2 − dz² is +0.41, with z along the axis of Vzz; V2's d orbitals hold 3.08 electrons, and dxy + dx²−y² − (dxz + dyz)/2 − dz² is +0.42, with z along the axis of Vzz; V3's d orbitals hold 3.08 electrons, and dxy + dx²−y² − (dxz + dyz)/2 − dz² is +0.41, with z along the axis of Vzz. These counts move charge from anions to cations, so they compare only between sites with like neighbours, and to about 0.03 electron. A positive imbalance makes Vzz more positive, but uneven p orbitals, which aren't counted, often outweigh it.", "Where the asymmetry is near 1, Vzz's sign and axis say little.", "The remaining notes are on the crystal's structure and ground state.", "The crystal's relaxation moved far from the starting structure.", "The crystal's relaxation began in space group R-3m with 18 atoms in the primitive cell, and didn't keep that symmetry.", "The magnetic order is undecided, since an order that lay near or below parallel spins in rougher runs has no final run on this structure.", "The electrons with a U may settle in several states, and this is the lowest that a search found in this cell."]}, "run_times": {"this_property": ["r²SCAN+U single point with electric field gradients (18 atoms, 128 k-points, spin-polarised): 69 s on 16 vCPUs (Intel Xeon).", "r²SCAN+U single point (18 atoms, 128 k-points, spin-polarised): 43 s on 16 vCPUs (AMD EPYC).", "Together these used 30 vCPU-minutes."]}}